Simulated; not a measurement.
{"formula": "PbAc2Br8", "space_group": "C2/m", "property": "effective masses", "method": {"name": "r²SCAN+rVV10 without spin–orbit coupling or phonons, as the bare bands' conductivity masses, averaged over each edge's carriers at 300 K", "program": "The DFT code and BoltzTraP2 26.3.1"}, "notes": ["A carrier's mass is the harmonic mean over directions.", "The distance to the next band is the least at one k-point, among the states within 0.1 eV of the edge.", "Spin–orbit coupling on its heavy atoms can change the masses markedly.", "Coordinates of k are in the reciprocal axes of the conventional cell.", "The remaining notes are on the crystal's structure and ground state.", "Without spin–orbit coupling, the gap in r²SCAN+rVV10 of a halide of Tl or Pb is typically about 10% too narrow.", "With spin–orbit coupling a gap in r²SCAN+rVV10 is usually too narrow, so it needn't be nearer the real one than the gap without."], "caution": "Some of these results are doubtful; see the notes after them.", "values": {"electron_mass_mₑ": 1.4, "electron_masses_by_direction_mₑ": {"along b": 0.57, "at 8° from the normal to the ab plane": 2.8, "at 8° from a": 8.9}, "electron_mass_within_layers_mₑ": 1.1, "electron_density_of_states_mass_mₑ": 1.9, "effective_density_of_conduction_states_at_300_K_per_cm3": 6.6e+19, "conduction_bottom_at": "Γ", "distance_to_the_next_conduction_band_eV": 0.47, "hole_mass_mₑ": 4.2, "hole_masses_by_direction_mₑ": {"along b": 1.9, "at 31° from c": 7.3, "at 12° from [10−1]": 23}, "hole_mass_within_layers_mₑ": 3.1, "hole_density_of_states_mass_mₑ": 5.4, "effective_density_of_valence_states_at_300_K_per_cm3": 3.1e+20, "valence_top_at": "near k = (0, 0.49, 0)", "distance_to_the_next_valence_band_eV": 0.38}, "structure": {"cell": {"a": 21.584, "b": 4.477, "c": 7.769, "beta": 88.88}, "sites": [["Pb", "2a", 0, 0, 0], ["Ac", "4i", 0.3385, 0, 0.6748], ["Br", "4i", 0.1053, 0, 0.5429], ["Br", "4i", 0.1414, 0, 0.0334], ["Br", "4i", 0.2674, 0, 0.3114], ["Br", "4i", 0.4832, 0, 0.7454]], "relaxed_in": "r²SCAN+rVV10", "starting_structure": "a calculated one from the Alexandria database"}, "ground_state": {"method": "r²SCAN+rVV10", "program": "dft", "energy_above_hull_meV_per_atom": 57, "magnetic_order": "none"}, "notes_on_the_results": {"on_the_method": {"known_error": "We have no test on bands as narrow as its holes', whose masses depend strongly on the functional, and whose real carriers often hop as small polarons."}}, "run_times": {"this_property": ["r²SCAN+rVV10 single point with band energies, 5 runs (11 atoms, 25 k-points): from 21 s (bands at 46 k-points) to 61 s (bands at 320 k-points) on 16 vCPUs (Intel Xeon), summing to 3.7 min.", "r²SCAN+rVV10 single point with band energies (11 atoms, 25 k-points, bands at 1 k-point): 20 s on 4 vCPUs (AMD EPYC).", "BoltzTraP2, band interpolation and Boltzmann transport (11 atoms, 3 bands, 549 irreducible k-points): 5 s on 4 vCPUs (AMD EPYC).", "Together these used 61 vCPU-minutes."]}}